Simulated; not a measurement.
{"formula": "Tl6HgBr8", "space_group": "R-3", "property": "lattice thermal conductivity", "of": {"temperature_K": 300}, "method": {"name": "the phonons' Boltzmann equation by relaxation times, with three-phonon and isotope scattering, and wave-like tunnelling between branches, on forces from r²SCAN+rVV10", "program": "The DFT code and phono3py 4.13, with our own scripts for the force constants", "known_error": "In our tests near 300 K, some in PBEsol, crystals that were too anharmonic for this method or had imaginary modes came out at 0.3 to 4 times the measured value."}, "notes": ["The crystal is taken as perfectly ordered, and any mixing of its elements on one kind of site, as in a solid solution, would usually lower the conductivity, and greatly if their masses differ widely.", "An element's sites are numbered in the order in which the structure lists them.", "Wavevectors q are in the reciprocal axes of the conventional cell.", "The vibrations are calculated without spin–orbit coupling, which can shift them with such heavy atoms.", "The remaining notes are on the crystal's structure and ground state.", "Without spin–orbit coupling, the gap in r²SCAN+rVV10 of a halide of Tl or Pb is typically about 10% too narrow."], "caution": "Some of these results are doubtful; see the notes after them.", "values": {"conductivity_W_per_m_K": null}, "structure": {"cell": {"a": 9.637, "c": 18.973}, "sites": [["Tl", "18f", 0.0134, 0.3992, 0.9214], ["Hg", "3a", 0, 0, 0], ["Br", "6c", 0, 0, 0.335], ["Br", "18f", 0.0028, 0.2432, 0.0844]], "relaxed_in": "r²SCAN+rVV10", "starting_structure": "a calculated one from the Alexandria database"}, "ground_state": {"method": "r²SCAN+rVV10", "program": "dft", "energy_above_hull_meV_per_atom": 42, "magnetic_order": "none"}, "notes_on_the_results": {"notes": ["The conductivity isn't settled, since the fitted force constants give imaginary phonons, among them one of 6i cm⁻¹ at q = (0, 0, 3/2) (in the Brillouin zone of R-3), moving the atoms mostly perpendicular to c, with 53% of its kinetic energy on Tl and 38% on Br (30% on Br2), which may be the fit's error or a real instability.", "With the imaginary modes simply left out, phono3py gives 0.32 W/(m K) at 300 K, as a mean over directions, with principal values from 0.24 to 0.36. That is by relaxation times and tunnelling, and without four-phonon scattering. It may be far off, and counts as no value. In our test in DFT, five real crystals with modes of up to 110i cm⁻¹ came out at 0.3 to 1.9 times their measured conductivities.", "Its harmonic spectrum, by frozen waves, leaves it unsettled whether any mode is imaginary. The lowest came out at 5i cm⁻¹ at q = (0, 0, 3/2)."]}, "run_times": {"this_property": ["Drawing of randomly displaced supercells: 1 s on 4 vCPUs (AMD EPYC).", "r²SCAN+rVV10 single point, 90 runs: from 4 s (60 atoms, 2 k-points) to 34 s (75 atoms, 4 k-points) on 16 vCPUs, summing to 27 min.", "r²SCAN+rVV10 single point, 6 runs (45 atoms, 2 k-points): 14 to 40 s each on 4 vCPUs (Intel Xeon), summing to 2.9 min.", "r²SCAN DFPT permittivity and Born charges with their ground state (15 atoms, 50 k-points, further k-points of its own for the field's response): 34 s on 16 vCPUs (Intel Xeon).", "phono3py, harmonic phonons, after a fit of force constants to given forces (15 atoms, 441 q-points): 57 s on 16 vCPUs (Intel Xeon).", "phono3py, phonon Boltzmann transport by relaxation times with three-phonon scattering, after a fit of force constants to given forces (15 atoms, 441 q-points): 2.2 min on 16 vCPUs (Intel Xeon).", "Together these used 8.3 vCPU-hours."]}}